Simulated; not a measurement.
{"formula": "HfZr4C5", "space_group": "I4/mmm", "property": "phonon-limited electrical resistivity", "method": {"name": "Harmonic phonons and their coupling to the electrons by linear response in r²SCAN, without spin–orbit coupling, and then the Boltzmann equation, whose result our own script scales to the converged plasma energy", "program": "dft", "known_error": "In our tests it gave 0.35 to 1.6 times the measured resistivities of 37 compounds, and typically 0.85 times."}, "notes": ["Hf and Zr are ordered here on sites with like surroundings, over which a real sample may mix them at random. The resistivity is the ordered model's. Scattering by disorder is left out, and can far outweigh the phonons', so the disordered alloy's may be many times higher.", "The mesh of phonons stands for a supercell 17 Å wide. The electrons' smearing of 0.4 eV, with which the phonons were calculated, can hide a weak charge-density wave. For the sums over the Fermi surface, the phonons and their coupling were interpolated onto a much denser mesh.", "The resistivity that is given without an axis is the inverse of the conductivity's mean over directions, the mean free path is a mean too, and the plasma energy a root mean square.", "In our tests on 20 superconductors, λ in r²SCAN was typically 1.5 times the value inferred from experiment."], "caution": "Some of these results are doubtful; see the notes after them.", "structure": {"cell": {"a": 3.321, "c": 23.494}, "sites": [["Hf", "2a", 0, 0, 0], ["Zr", "4e", 0, 0, 0.1998], ["Zr", "4e", 0, 0, 0.4006], ["C", "2b", 0, 0, 0.5], ["C", "4e", 0, 0, 0.099], ["C", "4e", 0, 0, 0.3002]], "relaxed_in": "r²SCAN", "starting_structure": "a calculated one from the Alexandria database"}, "values": {"resistivity_300K_microohm_cm": 19, "resistivity_by_axis_300K_microohm_cm": {"a": 19, "c": 18}, "resistivity_rise_300K_percent_per_K": 0.5, "resistivity_77K_microohm_cm": 1.0, "resistivity_of_8nm_wire_along_best_of_three_axes_300K_microohm_cm": 45, "current_weighted_mean_free_path_300K_nm": 20, "drude_lifetime_300K_fs": 26, "electronic_thermal_conductivity_by_wiedemann_franz_300K_W_per_m_K": 39, "plasma_energy_eV": 3.2, "plasma_energy_by_axis_eV": {"a": 3.1, "c": 3.2}, "root_mean_square_fermi_speed_1e6_m_per_s": 0.62, "states_of_both_spins_at_fermi_level_per_eV_per_atom": 0.13, "electron_phonon_coupling_lambda": 0.2, "transport_electron_phonon_coupling": 0.22, "phonon_energy_below_which_half_of_the_transport_coupling_lies_meV": 55, "phonon_energy_below_which_half_of_the_resistivity_at_77K_lies_meV": 19}, "ground_state": {"method": "r²SCAN", "program": "dft", "energy_above_hull_meV_per_atom": 3, "magnetic_order": "none"}, "notes_on_the_results": {"notes": ["In μΩ cm, the resistivity is 1207 times the transport coupling, λ_tr, over the square of the plasma energy in eV, times 0.75 for how fully 300 K excites the phonons, and times 0.92 for the rest: the current favours the states that scatter least, and the bands change within kT of the Fermi level. The rise with temperature and the value at 77 K are by Ziman's formula, which at 77 K lay 10 to 80% above the full Boltzmann equation in our tests.", "The wire is a square one along c, the best of three directions at right angles, whose walls scatter every electron diffusely. Wires in other directions may differ: in our two tests on cubic metals, they gave up to 7% more in NiAl, and about twice as much in ReO₃.", "The mean free path isn't scaled to the converged plasma energy, and its convergence with the mesh for the Fermi surface wasn't checked. With an eighth of the points on the mesh for the Fermi surface, the resistivity comes out 3% higher, and changes by up to 4% along single directions, and the wire's differs by 3%. The full mesh's density of states is within 3% of the converged one. The phonons' own mesh wasn't refined. The phonons were calculated directly at none of the wavevectors that would double the primitive cell, so an instability there could be missed."]}, "run_times": {"this_property": ["r²SCAN single point, 2 runs (10 atoms): 4 s (81 k-points) and 21 s (675 k-points) on 4 vCPUs.", "r²SCAN relaxation (10 atoms, 288 k-points, 3 steps): 14 s on 4 vCPUs (Intel Xeon 6975P-C).", "r²SCAN DFPT electron–phonon coupling with its ground state, Boltzmann resistivity and Eliashberg equations (10 atoms, 200 k-points, 25-point q-mesh, 5,400-point fine k- and q-mesh): 27 min on 60 vCPUs (Intel Xeon).", "Together these used 27 vCPU-hours."]}}